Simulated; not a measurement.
{"property": "how strain changes a point defect's energies", "host": "fcc Ir", "formula": "Ir", "defect": "Cd on a site of Ir", "symbol": "Cd_Ir", "method": "Plane-wave PAW DFT, in a supercell of 108 sites with 6×6×6 k-points, Methfessel–Paxton smearing of 0.2 eV and the defect's own symmetry, at 0 K and without vibrations, dispersion or spin–orbit coupling. It started on that site and was rattled and relaxed, and no other site was searched. PBEsol relaxed the atoms to 0.005 eV/Å without strain, and to 0.01 at each strain of the series. r²SCAN and RPBE each moved the atoms again, without strain. Each method has its own lattice and elastic constants, and its cutoff's middle is 390 eV in PBEsol, 570 eV in r²SCAN and 390 eV in RPBE. Each relaxed cell was searched for lower electronic states of that symmetry. A strained one starts from the unstrained structure and magnetic order, so another form may come lower under strain. Dipoles come from the stress less the perfect supercell's, averaged over the defect's own symmetry.", "known_error": "On about 4×4×4 k-points the main method (PBEsol, or RPBE in Fe, Co and Ni) missed 63 measured volumes of solutes and vacancies in elemental metals by just over 25% of their mean size on average, with every clear sign right, which narrowly fails a mark that was set beforehand. It was worst in iron and for both vacancies that were checked, whose contractions came out about twice the measured ones. No compound was checked. The series' departures from straight lines depend on the k-mesh, and are unsure.", "definitions": "Strain and stress are positive in tension. The conventional cell's a lies along x and its b in the plane of x and y, and tensors are listed as xx, yy, zz, yz, xz and xy. The elastic dipole is minus the formation energy's slope in the strain, with the atoms' chemical potentials fixed. The relaxation volume is that energy's slope in the pressure, where 1 Å³ is 6.24 meV/GPa. It's the crystal's change of volume at a fixed number of sites. An atom's listed neighbours are only its nearest, and may leave out bonds that are over about a tenth longer. Under biaxial strain the crystal is a film on the named plane with a free face, and under uniaxial stress a bar along the named direction with free sides, both by linear elasticity.", "notes": [], "host_crystal": {"space_group": "Fm-3m", "a_b_c_Å": {"PBEsol": [3.83, 3.83, 3.83], "r²SCAN": [3.845, 3.845, 3.845], "RPBE": [3.886, 3.886, 3.886]}, "volume_per_atom_Å3": {"PBEsol": 14.05, "r²SCAN": 14.21, "RPBE": 14.67}, "bulk_modulus_GPa": {"PBEsol": 387, "r²SCAN": 378, "RPBE": 332}, "elastic_constants_in_PBEsol_GPa": {"C11": 649, "C12": 257, "C44": 286}}, "structure_in_PBEsol": {"point_group_within_0.04_Å": "m-3m", "in_words": "One Cd has 12 Ir at 2.75 Å, and lies on a site of Ir, which in the perfect crystal has 12 neighbours at a mean 2.71 Å.", "nearest_atoms_Å": ["Cd 0.00 0.00 0.00", "Ir 1.95 1.95 0.00", "Ir 1.95 0.00 1.95", "Ir 1.95 0.00 -1.95", "Ir -1.95 1.95 0.00", "Ir -1.95 -1.95 0.00", "Ir 0.00 -1.95 -1.95", "Ir -1.95 0.00 1.95", "Ir 0.00 1.95 1.95", "Ir 0.00 -1.95 1.95", "Ir 1.95 -1.95 0.00", "Ir -1.95 0.00 -1.95", "Ir 0.00 1.95 -1.95"]}, "Bader_charges_and_volumes_in_PBEsol": "Cd +0.52 e and 12.3 Å³", "elastic_dipole_eV": {"PBEsol": [8.9, 8.9, 8.9, 0.0, 0.0, 0.0], "r²SCAN": [9.3, 9.3, 9.3, 0.0, 0.0, 0.0], "RPBE": [9.2, 9.2, 9.2, 0.0, 0.0, 0.0]}, "relaxation_volume_Å3": {"PBEsol": 3.7, "r²SCAN": 3.9, "RPBE": 4.4}, "slopes_of_the_formation_energy": {"meV_per_%_of_biaxial_strain": {"(1 1 1)": {"PBEsol": -132, "r²SCAN": -139, "RPBE": -138}}, "meV_per_%_of_strain_under_uniaxial_stress": {"[1 0 0]": {"PBEsol": -38, "r²SCAN": -41, "RPBE": -41}}}, "agreement_of_the_methods": "Each of the defect's volumes and slopes has 3 methods. Of the 3 that aren't close to zero, they agree on every sign, and their range is a median 6% of the largest size.", "series_in_PBEsol": {"hydrostatic_pressure": {"volume_change_%": [-1.5, 0.0, 1.5], "pressure_GPa": [6.04, 0.0, -5.57], "defect": {"change_in_formation_energy_meV": [132, 0, -134], "mean_distance_from_Cd_to_its_12_nearest_Ir_Å": [2.738, 2.755, 2.773]}}, "biaxial_strain_on_(1 1 1)": {"strain_%": [-2.0, -1.0, 0.0, 1.0, 2.0], "stress_GPa": [-19.63, -9.21, 0.0, 8.11, 15.22], "volume_change_per_unit_strain": 1.49, "defect": {"change_in_formation_energy_meV": [236, 126, 0, -139, -292], "mean_distance_from_Cd_to_its_12_nearest_Ir_Å": [2.723, 2.739, 2.755, 2.773, 2.792]}}, "uniaxial_stress_along_[1 0 0]": {"strain_%": [-1.0, 0.0, 1.0], "stress_GPa": [-5.1, 0.0, 4.96], "volume_change_per_unit_strain": 0.43, "defect": {"change_in_formation_energy_meV": [35, 0, -42], "mean_distance_from_Cd_to_its_12_nearest_Ir_Å": [2.751, 2.755, 2.76]}}}, "run_times": ["PBEsol relaxation, in the DFT code (108 atoms): 34 s on 32 vCPUs (AMD EPYC).", "PBEsol relaxation and search for lower states of the perfect supercell, in the DFT code (108 atoms): 84 s on 32 vCPUs (AMD EPYC).", "PBEsol relaxation and search for lower states, in the DFT code (108 atoms): 298 s on 32 vCPUs (Intel Xeon).", "PBEsol relaxations and searches for lower states under strain of the perfect supercell, in the DFT code, 3 runs (108 atoms): 140 to 717 s each on 32 vCPUs (AMD EPYC).", "PBEsol relaxations and searches for lower states under strain, in the DFT code, 3 runs (108 atoms): 429 to 1,676 s each on 32 vCPUs (AMD EPYC, Intel Xeon).", "r²SCAN relaxation and search for lower states of the perfect supercell, in the DFT code (108 atoms): 157 s on 32 vCPUs (AMD EPYC).", "r²SCAN relaxation and search for lower states, in the DFT code (108 atoms): 751 s on 32 vCPUs (Intel Xeon).", "RPBE relaxation and search for lower states of the perfect supercell, in the DFT code (108 atoms): 80 s on 32 vCPUs (AMD EPYC).", "RPBE relaxation and search for lower states, in the DFT code (108 atoms): 430 s on 32 vCPUs (AMD EPYC)."]}